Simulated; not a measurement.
{"formula": "Gd2O3", "space_group": "Ia-3", "property": "the band gap in the modified Becke–Johnson potential, a semilocal stand-in for a hybrid", "method": {"name": "the mBJ potential, starting from the crystal as relaxed in r²SCAN", "program": "VASP 6.6.1", "in_general": "Tran and Blaha's potential (2009) is made for gaps. It is self-consistent on the ground state's structure and magnetic order, without spin–orbit coupling. In our tests against measured gaps, it erred by 0.2 eV without bias for 29 common s–p semiconductors, where r²SCAN was 0.55 too low. mBJ averaged 0.7 too low for wide-gap insulators, 0.4 for empty d shells and 1.3 for copper(I). Open d shells can be far off. VASP gives the potential and its levels, and our own scripts find the band edges."}, "values": {"band_gap_in_mBJ_in_eV": null, "excess_of_the_least_direct_gap_over_the_band_gap_in_mBJ_in_eV": null}, "structure": {"cell": {"a": 10.801}, "sites": [["Gd", "8a", 0, 0, 0], ["Gd", "24d", 0.2813, 0, 0.25], ["O", "48e", 0.0993, 0.1408, 0.6292]], "relaxed_in": "r²SCAN", "starting_structure": "a measured one from the Crystallography Open Database"}, "notes_on_the_results": {"notes": ["Band gap in mBJ, by VASP, on the structure and in the magnetic order that r²SCAN gave: not settled, since the electrons did not reach self-consistency. VASP's last run ended with a residual of 592 in the density, where under 0.02 is needed."]}, "run_times": {"this_calculation": ["VASP, mBJ ground state and band-edge search, including its r²SCAN start, with its SCF unconverged (40 atoms, 3×3×3 k-mesh, spin-polarised): 1.8 h on 16 vCPUs (AMD EPYC)."]}}